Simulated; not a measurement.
{"formula": "C28H36S2", "space_group": "P-1", "property": "band gap", "method": {"name": "HSE06, without phonons or spin–orbit coupling, but for the values that name the coupling", "program": "dft", "known_error": ""}, "notes": ["Coordinates of k are in the reciprocal axes of the conventional cell."], "structure": {"cell": {"a": 5.965, "b": 9.116, "c": 11.465, "alpha": 67.35, "beta": 77.19, "gamma": 80.99}, "sites": [["C", "2i", 0.0423, 0.2544, 0.4654], ["C", "2i", 0.0616, 0.7281, 0.1922], ["C", "2i", 0.0874, 0.2045, 0.8925], ["C", "2i", 0.112, 0.1988, 0.3521], ["C", "2i", 0.1754, 0.6324, 0.5435], ["C", "2i", 0.2405, 0.6296, 0.0297], ["C", "2i", 0.2508, 0.6323, 0.15], ["C", "2i", 0.303, 0.0987, 0.8839], ["C", "2i", 0.3317, 0.0876, 0.3579], ["C", "2i", 0.3761, 0.071, 0.7576], ["C", "2i", 0.3978, 0.54, 0.8459], ["C", "2i", 0.4037, 0.0394, 0.2409], ["C", "2i", 0.408, 0.5435, 0.9672], ["C", "2i", 0.4374, 0.5454, 0.2115], ["H", "2i", 0.03, 0.861, 0.653], ["H", "2i", 0.0178, 0.1501, 0.5549], ["H", "2i", 0.0368, 0.7451, 0.2827], ["H", "2i", 0.1362, 0.3033, 0.2627], ["H", "2i", 0.1851, 0.3133, 0.4703], ["H", "2i", 0.1527, 0.5275, 0.6321], ["H", "2i", 0.2201, 0.5904, 0.4633], ["H", "2i", 0.238, 0.0179, 0.7419], ["H", "2i", 0.2537, 0.6051, 0.7991], ["H", "2i", 0.281, 0.9832, 0.963], ["H", "2i", 0.2631, 0.9824, 0.2314], ["H", "2i", 0.3227, 0.6907, 0.5434], ["H", "2i", 0.3086, 0.9812, 0.4458], ["H", "2i", 0.4014, 0.1851, 0.6772], ["H", "2i", 0.4432, 0.1491, 0.9003], ["H", "2i", 0.4279, 0.1477, 0.1546], ["H", "2i", 0.4509, 0.5481, 0.3034], ["H", "2i", 0.4716, 0.1473, 0.365], ["S", "2i", 0.0007, 0.7435, 0.9725]], "relaxed_in": "r²SCAN+rVV10", "starting_structure": "a measured one from the Crystallography Open Database"}, "values": {"band_gap_eV": 3.46, "gap_type": "indirect", "valence_top_at": "zone-boundary point k = (0, 0, 0.5)", "conduction_bottom_at": "zone-boundary point k = (0.5, 0.5, 0.5)", "least_direct_gap_eV": 3.58, "least_direct_gap_at": "zone-boundary point k = (0, 0.5, 0)", "band_gap_with_spin_orbit_eV": 3.46}, "ground_state": {"method": "r²SCAN+rVV10", "program": "dft", "energy_above_hull_meV_per_atom": 75, "band_gap_eV": 2.88, "magnetic_order": "none"}, "notes_on_the_results": {"notes": ["Spin–orbit coupling doesn't change the gap in r²SCAN on this structure, and so is taken not to change HSE06's."]}, "run_times": {"this_property": ["HSE06 single point with band energies (66 atoms, 24 k-points, bands at 7 k-points): 38 s on 32 vCPUs (Intel Xeon).", "r²SCAN single point, 2 runs (66 atoms): 15 s (24 k-points) and 26 s (72 k-points) on 16 vCPUs (Intel Xeon).", "r²SCAN single point with band energies, 3 runs (66 atoms, 24 k-points): from 13 s (bands at 15 k-points) to 30 s (bands at 110 k-points) on 16 vCPUs (Intel Xeon), summing to 64 s.", "r²SCAN+SOC single point with band energies (66 atoms, 24 k-points, with a search for the band edges over many further k-points): 42 s on 16 vCPUs (Intel Xeon).", "Together these used 59 vCPU-minutes.", "Of these, the runs added for a study of the band edges with spin–orbit coupling (methods run: r²SCAN, r²SCAN+SOC) used 39 vCPU-minutes.", "A calculation may also rest on runs that weren't added for it."]}}